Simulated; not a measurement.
{"fragment": "CCHCHC", "formula": "C4H2", "face": "Mo(321)", "about": "Part of a network of reactions for the thermal atomic layer deposition of Mo on itself. The slab was cut from the crystal at rev-vdW-DF2's lattice (a = 3.149 Å), and is 8.2 Å thick, with its lowest 45% of atoms held. It has narrow (110) terraces, between close-packed steps. In rev-vdW-DF2's tests of this slab with Cl, CO and an adatom, a finer k-mesh than the energies' moved an energy of adsorption by up to 0.02 eV (0.9%), a wider cell (where the site was the same) by 0.010 eV (0.5%), and more held layers by 0.007 eV (0.4%), where the percentages are of those energies' mean size.", "method": "Plane-wave PAW DFT. rev-vdW-DF2 made the structures and vibrations, from starts that learned potentials proposed, and r²SCAN+rVV10, optB88-vdW and RPBE are single points on those structures. optB88-vdW is close kin to rev-vdW-DF2, so their agreement shows little, and RPBE has no dispersion, so it binds large fragments too weakly. A star marks what is adsorbed. Each fragment is alone in its cell on a clean face, where a film that grows is crowded and rough. Energies are electronic, with no zero-point energy unless they say so. The slab is Mo66, with its lowest 30 atoms held, in a cell of 1.11 nm² by 25 Å, with a dipole correction. Its k-mesh is 2×2 shifted for structures and 3×3 for energies, which are extrapolated from a Gaussian smearing of 0.2 eV. Each energy had a search for lower electronic states. rev-vdW-DF2's also tested for a magnet, and the other methods have spin only where it found one. Free molecules and solids were relaxed in rev-vdW-DF2 too, in cells and meshes of their own, and each method has one cutoff for them and the slab. Atoms count as bonded within 1.22 times the sum of their covalent radii plus 0.1 Å, and hollows of different stacking aren't told apart. Wavenumbers are with the slab held still, so by the reduced mass the stretch of a bond to one of its atoms is too low, by up to about half where that atom is much the lighter.", "search": "The learned potential PET-MAD relaxed 112 starts, which were made by docking it at random sites. It then tried 64 changes to the lowest. Another learned potential relaxed 144 more starts. DFT relaxed 2 of the proposed structures.", "known_errors": ["Against 9 binding energies of H, O and small molecules on Ru, Rh and Ir, derived from measurements, the mean absolute error was 0.33 eV (29% of the mean size) in rev-vdW-DF2, 0.49 (43%) in r²SCAN+rVV10, 0.33 (29%) in optB88-vdW and 0.29 (25%) in RPBE. In rev-vdW-DF2, all of them were too strong. RPBE's error is mostly that of NH₃ and two alkanes, which it binds too weakly or not at all. In rev-vdW-DF2, 7 differences between them of over 0.2 eV (0.61 on average) were 25% off, and 100% had the right sign. So rev-vdW-DF2 missed our pass mark (0.2 eV and 25%, with differences under 50% off and 85% right in sign). Trends between faces are barely tested. No measured case had a halogen, a precursor or a large ligand, or was on Mo or a compound.", "A random 75 early fragments were searched again, about three times as hard and from another seed. In rev-vdW-DF2 that found a state over 0.1 eV lower (3% of a mean formation energy) in 6 of them, by at most 0.8 eV. The larger ones among them had had about 50 to 65 starts on PET-MAD, where later ones have 112."], "first_starts_that_became_something_else_on_PET-MAD": {"CCHCC* + H*": 3, "CHCCHC*": 2, "cyclo[CCH(C)CH]*": 1}, "formation_energy_eV": {"reaction": "4 CH4(g) → CCHCHC* + 7 H2(g)", "rev-vdW-DF2": 2.86, "r²SCAN+rVV10": 3.35, "optB88-vdW": 3.04, "RPBE": 4.35, "range": "1.49 eV, 44% of their mean size (0.49 eV without RPBE)", "signs": "agree"}, "in_rev-vdW-DF2": {"bonded": "C to 4 Mo (×2); C to 1 Mo (×2)", "bonds_to_the_slab_Å": {"C1–Mo(s)": [2.15, 2.19, 2.21, 2.23], "C2–Mo(s)": [2.43], "C4–Mo(s)": [2.31], "C6–Mo(s)": [2.12, 2.21, 2.22, 2.23]}, "own_bonds_Å": {"C1–C2": 1.45, "C2–H3": 1.1, "C2–C4": 1.45, "C4–H5": 1.1, "C4–C6": 1.45}, "bader_charge_e": -2.04, "bader_charges_e": {"C1": -0.9, "C2": -0.16, "H3": 0.04, "C4": -0.16, "H5": 0.04, "C6": -0.91}, "work_function_eV": {"clean": 4.45, "with_it": 4.27}, "d_band_centre_of_the_bonded_atoms_when_clean_eV": -0.2, "largest_move_of_a_slab_atom_Å": 0.21, "wavenumbers_cm-1": "200 240 335 367 399 418 455 472 684 722 785 968 1071 1123 1243 1290 2992 3016", "poses_and_their_eV_above_it_on_the_structures_mesh": [["C to 4 Mo (×2); C to 1 Mo (×2)", 0.0], ["C to 4 Mo (×2); C to 1 Mo (×2)", 0.14]], "structure_Å": "C1 0.00 0.00 0.14; C2 -0.77 0.14 1.36; H3 -0.40 -0.24 2.32; C4 -1.76 1.21 1.38; H5 -2.15 1.57 2.34; C6 -2.02 1.87 0.12; Mo(s) 0.81 -1.21 -1.45; Mo(s) -1.24 0.69 -1.57; Mo(s) 1.63 1.22 -0.68; Mo(s) -1.28 -1.81 0.02; Mo(s) -3.32 0.07 0.11; Mo(s) -3.29 2.59 -1.40; Mo(s) -0.38 3.15 -0.69"}, "run_times": ["a search for a fragment's poses with the learned potential PET-MAD (72 atoms): 299 s on 16 vCPUs (AMD EPYC).", "relaxations with a learned potential, and not DFT (72 atoms): 20 s on one shared H100.", "rev-vdW-DF2 relaxation of a slab, 3 runs (66 to 72 atoms): 29 to 95 s each on 16 vCPUs (AMD EPYC).", "rev-vdW-DF2 single point on a slab, with a search for lower electronic states, 3 runs (66 to 72 atoms): 16 to 309 s each on 16 vCPUs (AMD EPYC).", "r²SCAN+rVV10 single point on a slab, with a search for lower electronic states, 2 runs (66 to 72 atoms): 117 to 258 s each on 16 vCPUs (AMD EPYC, Intel Xeon).", "optB88-vdW single point on a slab, with a search for lower electronic states, 2 runs (66 to 72 atoms): 36 to 84 s each on 16 vCPUs (AMD EPYC).", "RPBE single point on a slab, with a search for lower electronic states, 2 runs (66 to 72 atoms): 34 to 57 s each on 16 vCPUs (AMD EPYC).", "rev-vdW-DF2 force constants of an adsorbate by finite differences in the DFT code (72 atoms): 522 s on 16 vCPUs (AMD EPYC)."]}